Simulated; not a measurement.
{"subject": "A step of wet etching: the Si–C bond of Si(OH)₃–CH₃, attacked in water by water, with 1 further water molecule", "context": "The cluster is a free molecule that stands for one site of a low-k organosilicate, with no lattice to hold it. The etchant is met in rinses and every aqueous bath. Clusters and etchants are crossed systematically, so this needn't be a workable etch, and one step's rate isn't a film's etch rate.", "cluster_smiles": "O[Si:1](O)(O)[CH3:2]", "etchant_smiles": "[OH2:3]", "numbered_atoms": "1 is the centre, 2 leaves it, and 3 or an atom like it attacks. Protons on N, O, S and halogens are free to move, so the names are of the starting forms.", "total_charge": 0, "method": {"search": "A learned potential (OrbMol-v2), with a correction for the solvent that we fitted to DFT, searched at random for the complexes, intermediates and saddles, with protons passing directly or by way of the other molecules. It kept only paths on which the named etchant breaks the named bond, though a water may bind the centre too, and which leave the cluster's other bonds whole. So an attack by another of the molecules, on another bond or on a capping group may be faster. Most of that search ran on a quicker network that we taught to copy the potential, which then refined the lowest. All structures are closed shells, so no path by way of radicals, or of the solid's own electrons and holes, was searched.", "structures_and_vibrations": "B3LYP-D4 in PySCF, in a C-PCM continuum of water with SMD's radii (but at least 2 Å for metals), then converged the lowest candidates, followed each saddle downhill to both its ends by relaxations in short steps, and gave the vibrations, by differences of its forces. Its basis is def2-SVP on H to F, and def2-TZVP on heavier atoms without the main groups' f functions, with diffuse functions on N, chalcogens and halogens. Every structure, vibration and energy here is from DFT or beyond. ", "energies": "Final energies are single points by PySCF, in the def2-TZVPD basis with density fitting, in SMD's continuum of water at 25 °C, with SMD18's radii for Br and I and at least 2 Å for each metal. Elements past Kr have def2's scalar-relativistic core potentials, and there is no other relativity, no spin–orbit coupling and no counterpoise correction. The second continuum is C-PCM, with 1.2 times the van der Waals radii (1.32 Å for H, and at least 2.4 Å for metals) and no surface tensions. The values in a vacuum are on the same structures. There most ions with two or more negative charges don't bind their last electrons, which only the basis holds in. CCSD(T) is a composite estimate of its basis limit in a vacuum, with ωB97M-V's solvation energy added: Hartree–Fock in quadruple zeta, MP2's correlation extrapolated from triple and quadruple zeta (both by PySCF), and Psi4's DLPNO-CCSD(T) less its local MP2 in triple zeta, with its normal cut-offs, but for a tight one on pairs and looser ones on triples. The bases are jun-cc-pV(n+d)Z for H, B to F and Al to Cl, cc-pwCVnZ for the d block, and aug-cc-pwCVnZ less its highest diffuse shell for the heavier p block, with core potentials from Cu on. The d block's outer cores and the heavier p block's d shells are correlated, and other cores are frozen. On 14 small reactions of ours, the local approximation was 0.014 eV (0.6% of their mean size) from canonical CCSD(T) on average, and at most 0.04 eV (3%), and bound every complex a little too weakly.", "charges_and_bond_orders": "Charges, Wiberg's bond orders (both in intrinsic atomic orbitals) and frontier levels are ωB97M-V's in SMD. Atoms are numbered by their lines in that point's own structure, and angles are in degrees.", "free_energies": "A free energy adds to each method's energy the zero-point and thermal terms of a rigid rotor and harmonic oscillator, with Grimme's free-rotor entropy for soft modes, at 1 mol/L. Each state is the lowest arrangement that was found for it, with no symmetry number or entropy of conformers, so values are for one bond. Changes of conformer and of hydrogen bonds, the moves of protons away from an intermediate's centre or within the reactants' and products' complexes, and a metal's uptake of water are all taken to be fast.", "barriers_and_rates": "The barrier is the largest rise in free energy along the path, from the separate reactants, their complex, or any intermediate that is reached before that rise's top. B3LYP-D4, with estimated thermal terms, judges which minima off the path are so reached. But where such a minimum seemed deep enough to raise the barrier, and its way in lay within about 30 kJ/mol of that top, ωB97M-V at 25 °C settles it for all methods. Every method's barrier is along the path that is lowest by ωB97M-V, which needn't be its own lowest. Rates are Eyring's, with no tunnelling or recrossing. The continuum is that of pure water at 25 °C at every temperature, which is a rough stand-in for a hot or concentrated bath, and its own entropy is counted in the energy. Bringing molecules together costs a gas's entropy here, so a barrier from the separate reactants probably grows too fast with temperature, by roughly 15 kJ/mol in 100 K, and these rates give no reliable activation energy."}, "known_errors": "These calculations missed their check against measurements, in every method. On 31 measured rates of molecules in water, ωB97M-V's barriers are 13 kJ/mol (17%) off on average, which is over a hundredfold in rate. It orders 49 of 53 clearly different pairs of molecules' rates rightly, but its differences are about as far off as the measured ones are large. Against 19 etch rates of Si, Ge and their compounds, each taken as one site's barrier, it's 27 kJ/mol (30%) off, and orders only 16 of 21 clear pairs rightly, so it doesn't predict selectivities. Its 22 activation energies are 30 kJ/mol (51%) too low on average. No molecule tested an oxidation, fluoride's attack on Si, or any bond of Si or Ge but Si–O, and nothing tested HfO₂, ZrO₂, a low-k film or any III–V compound but AlN. In our own tests, three new searches in place of the one, with an earlier and less thorough way of following them up, moved 102 barriers by 4 kJ/mol (6%) on average, 13 of them by over 10, and by at most 26. Converging and vibrating the structures again in a triple-zeta basis on every atom moved 21 smaller cases' barriers by 1.2 kJ/mol (1.4%) on average, and by at most 4. The forces leave out the grid's response. Adding it, on a finer grid, moved 34 structures' free energies by 0.3 kJ/mol on average (0.4% of a typical barrier), and by at most 3.", "separate_reactants": {"about": "The zero of every level is the cluster alone at 1 mol/L, and the etchant together with its waters at 27.7 mol/L, which is pure water's 55.3 shared among such clusters, each in the continuum.", "cluster": {"centre": "Si2", "centre's_charge": 1.86, "centre's_neighbours": [{"atoms": "Si2–C1", "group": "CH₃, which leaves", "length_ang": 1.842, "bond_order": 0.79, "charge": -0.95}, {"atoms": "Si2–O3", "group": "OH", "length_ang": 1.65, "bond_order": 0.74, "charge": -0.92, "hydrogen_bonds_accepted": 0, "angle_from_the_leaving_atom": 114}, {"atoms": "Si2–O4", "group": "OH", "length_ang": 1.65, "bond_order": 0.74, "charge": -0.92, "hydrogen_bonds_accepted": 0, "angle_from_the_leaving_atom": 114}, {"atoms": "Si2–O5", "group": "OH", "length_ang": 1.651, "bond_order": 0.75, "charge": -0.92, "hydrogen_bonds_accepted": 0, "angle_from_the_leaving_atom": 106}], "highest_filled_eV": -11.13, "lowest_empty_eV": 0.699}, "etchant_with_its_waters": {"molecules": "2 H₂O", "highest_filled_eV": -11.431}}, "mechanism": "direct: no adduct of the new group was found to lie on the path", "lowest_path_found": [{"point": "the reactants' complex", "molecules": "SiCH₆O₃ + 2 H₂O", "free_energy_at_25_C_kJ_per_mol": {"ωB97M-V": 13.7, "PBE0-D3(BJ)": 10.7, "r²SCAN-D4": 9.5, "LC-ωPBE-D3(BJ)": 16.2, "CCSD(T)": 15.1, "ωB97M-V in C-PCM": 12.2}, "energy_without_thermal_terms_by_ωB97M-V_kJ_per_mol": -32.0, "centre": "Si2", "centre's_charge": 1.84, "centre's_neighbours": [{"atoms": "Si2–C5", "group": "CH₃, which leaves", "length_ang": 1.843, "bond_order": 0.8, "charge": -0.94}, {"atoms": "Si2–O1", "group": "OH", "length_ang": 1.645, "bond_order": 0.77, "charge": -0.94, "hydrogen_bonds_accepted": 0, "angle_from_the_leaving_atom": 108}, {"atoms": "Si2–O3", "group": "OH", "length_ang": 1.663, "bond_order": 0.71, "charge": -0.93, "hydrogen_bonds_accepted": 0, "angle_from_the_leaving_atom": 113}, {"atoms": "Si2–O4", "group": "OH", "length_ang": 1.643, "bond_order": 0.76, "charge": -0.94, "hydrogen_bonds_accepted": 0, "angle_from_the_leaving_atom": 109}]}, {"point": "saddle 1", "what": "Between the two ends of its descents, Si2–O6 forms, Si2–C5 breaks and H14 moves from O6 to C5.", "unstable_mode_per_cm": "1496i", "that_mode_mostly_changes": ["C5–H14", "O6–H14"], "free_energy_at_25_C_kJ_per_mol": {"ωB97M-V": 206.4, "PBE0-D3(BJ)": 199.2, "r²SCAN-D4": 189.8, "LC-ωPBE-D3(BJ)": 208.1, "CCSD(T)": 215.6, "ωB97M-V in C-PCM": 207.0}, "energy_without_thermal_terms_by_ωB97M-V_kJ_per_mol": 169.7, "centre": "Si2", "centre's_charge": 1.87, "centre's_neighbours": [{"atoms": "Si2–C5", "group": "CH₃, which leaves", "length_ang": 2.227, "bond_order": 0.37, "charge": -0.96}, {"atoms": "Si2–O1", "group": "OH", "length_ang": 1.664, "bond_order": 0.72, "charge": -0.92, "hydrogen_bonds_accepted": 0, "angle_from_the_leaving_atom": 86}, {"atoms": "Si2–O3", "group": "OH", "length_ang": 1.661, "bond_order": 0.73, "charge": -0.91, "hydrogen_bonds_accepted": 0, "angle_from_the_leaving_atom": 89}, {"atoms": "Si2–O4", "group": "OH", "length_ang": 1.699, "bond_order": 0.66, "charge": -0.94, "hydrogen_bonds_accepted": 0, "angle_from_the_leaving_atom": 173}, {"atoms": "Si2–O6", "group": "OH₂", "length_ang": 1.76, "bond_order": 0.52, "charge": -0.8, "hydrogen_bonds_accepted": 0, "angle_from_the_leaving_atom": 78}], "other_changing_bonds": [{"atoms": "C5–H14", "length_ang": 1.476, "bond_order": 0.3}, {"atoms": "O6–H14", "length_ang": 1.155, "bond_order": 0.46}]}, {"point": "the products' complex", "molecules": "SiH₄O₄ + CH₄ + H₂O", "free_energy_at_25_C_kJ_per_mol": {"ωB97M-V": -72.6, "PBE0-D3(BJ)": -68.7, "r²SCAN-D4": -78.9, "LC-ωPBE-D3(BJ)": -68.4, "CCSD(T)": -73.0, "ωB97M-V in C-PCM": -73.6}, "energy_without_thermal_terms_by_ωB97M-V_kJ_per_mol": -107.6, "centre": "Si2", "centre's_charge": 1.95, "centre's_neighbours": [{"atoms": "Si2–C5", "group": "CH₄, which leaves", "length_ang": 3.985, "bond_order": 0, "charge": -0.67}, {"atoms": "Si2–O1", "group": "OH", "length_ang": 1.639, "bond_order": 0.74, "charge": -0.92, "hydrogen_bonds_accepted": 0}, {"atoms": "Si2–O3", "group": "OH", "length_ang": 1.638, "bond_order": 0.74, "charge": -0.92, "hydrogen_bonds_accepted": 0}, {"atoms": "Si2–O4", "group": "OH", "length_ang": 1.642, "bond_order": 0.74, "charge": -0.92, "hydrogen_bonds_accepted": 0}, {"atoms": "Si2–O7", "group": "OH", "length_ang": 1.622, "bond_order": 0.78, "charge": -0.95, "hydrogen_bonds_accepted": 0}]}], "barrier": {"at_25_C_kJ_per_mol": {"ωB97M-V": 206.4, "PBE0-D3(BJ)": 199.2, "r²SCAN-D4": 189.8, "LC-ωPBE-D3(BJ)": 208.1, "CCSD(T)": 215.6, "ωB97M-V in C-PCM": 207.0}, "range_over_the_methods_kJ_per_mol": 25.8, "that_range_as_percent_of_ωB97M-V's_barrier": 13, "by_ωB97M-V_it_runs": "from the separate reactants to saddle 1", "its_parts_by_ωB97M-V_kJ_per_mol": {"energy_in_a_vacuum": 150.7, "the_continuum": 19.0, "zero_point_energy": -0.9, "thermal_enthalpy": -3.2, "minus_T_times_entropy": 40.7}, "the_same_rise_by_the_structures'_B3LYP-D4_kJ_per_mol": 225.8}, "rates": [{"celsius": 25, "barrier_by_ωB97M-V_kJ_per_mol": 206.4, "log10_of_the_rate_per_second_in_pure_water": {"ωB97M-V": -23.4, "PBE0-D3(BJ)": -22.1, "r²SCAN-D4": -20.5, "LC-ωPBE-D3(BJ)": -23.7, "CCSD(T)": -25.0, "ωB97M-V in C-PCM": -23.5}}, {"celsius": 80, "barrier_by_ωB97M-V_kJ_per_mol": 214.4, "log10_of_the_rate_per_second_in_pure_water": {"ωB97M-V": -18.8, "PBE0-D3(BJ)": -17.8, "r²SCAN-D4": -16.4, "LC-ωPBE-D3(BJ)": -19.1, "CCSD(T)": -20.2, "ωB97M-V in C-PCM": -18.9}}, {"celsius": 160, "barrier_by_ωB97M-V_kJ_per_mol": 226.0, "log10_of_the_rate_per_second_in_pure_water": {"ωB97M-V": -14.3, "PBE0-D3(BJ)": -13.4, "r²SCAN-D4": -12.3, "LC-ωPBE-D3(BJ)": -14.5, "CCSD(T)": -15.4, "ωB97M-V in C-PCM": -14.4}}], "another_path": {"mechanism": "dissociative: the bond breaks before the new group binds", "points": ["the reactants' complex", {"point": "saddle 2", "what": "Between the two ends of its descents, Si2–C5 breaks, H8 moves from O1 to O6, H16 moves from O6 to O7 and H17 moves from O7 to C5.", "unstable_mode_per_cm": "1119i", "that_mode_mostly_changes": ["O7–H17", "C5–H17"], "free_energy_at_25_C_kJ_per_mol": {"ωB97M-V": 223.3, "PBE0-D3(BJ)": 209.5, "r²SCAN-D4": 196.6, "LC-ωPBE-D3(BJ)": 222.8, "CCSD(T)": 235.1, "ωB97M-V in C-PCM": 232.2}, "energy_without_thermal_terms_by_ωB97M-V_kJ_per_mol": 184.1, "centre": "Si2", "centre's_charge": 1.85, "centre's_neighbours": [{"atoms": "Si2–C5", "group": "CH₄, which leaves", "length_ang": 2.017, "bond_order": 0.44, "charge": -0.93}, {"atoms": "Si2–O1", "group": "O", "length_ang": 1.563, "bond_order": 1.09, "charge": -1.12, "hydrogen_bonds_accepted": 1, "angle_from_the_leaving_atom": 111}, {"atoms": "Si2–O3", "group": "OH", "length_ang": 1.647, "bond_order": 0.73, "charge": -0.92, "hydrogen_bonds_accepted": 0, "angle_from_the_leaving_atom": 106}, {"atoms": "Si2–O4", "group": "OH", "length_ang": 1.645, "bond_order": 0.73, "charge": -0.91, "hydrogen_bonds_accepted": 0, "angle_from_the_leaving_atom": 100}], "other_changing_bonds": [{"atoms": "C5–H17", "length_ang": 1.319, "bond_order": 0.47}, {"atoms": "O7–H17", "length_ang": 1.371, "bond_order": 0.29}]}, {"point": "intermediate 1", "what": "an intermediate with the bond broken and nothing in its place", "molecules": "SiH₂O₃ + CH₄ + 2 H₂O", "free_energy_at_25_C_kJ_per_mol": {"ωB97M-V": 138.1, "PBE0-D3(BJ)": 136.6, "r²SCAN-D4": 126.3, "LC-ωPBE-D3(BJ)": 148.2, "CCSD(T)": 141.1, "ωB97M-V in C-PCM": 141.2}, "energy_without_thermal_terms_by_ωB97M-V_kJ_per_mol": 103.2, "centre": "Si2", "centre's_charge": 1.9, "centre's_neighbours": [{"atoms": "Si2–C5", "group": "CH₄, which leaves", "length_ang": 3.258, "bond_order": 0, "charge": -0.68}, {"atoms": "Si2–O1", "group": "OH", "length_ang": 1.594, "bond_order": 0.87, "charge": -0.92, "hydrogen_bonds_accepted": 0, "angle_from_the_leaving_atom": 85}, {"atoms": "Si2–O3", "group": "OH", "length_ang": 1.599, "bond_order": 0.85, "charge": -0.91, "hydrogen_bonds_accepted": 0, "angle_from_the_leaving_atom": 86}, {"atoms": "Si2–O4", "group": "O", "length_ang": 1.53, "bond_order": 1.32, "charge": -1.1, "hydrogen_bonds_accepted": 0, "angle_from_the_leaving_atom": 101}]}, {"point": "held point 1", "what": "No lower saddle was found for this part, in which Si2–O6 forms. In its place this is the structure relaxed with Si2–O6 held apart, from which DFT falls to the bonded side when it's let go.", "force_left_on_that_bond_eV_per_ang": 0.04, "free_energy_at_25_C_kJ_per_mol": {"ωB97M-V": 149.7, "PBE0-D3(BJ)": 151.5, "r²SCAN-D4": 139.3, "LC-ωPBE-D3(BJ)": 160.4, "CCSD(T)": 153.2, "ωB97M-V in C-PCM": 149.5}, "energy_without_thermal_terms_by_ωB97M-V_kJ_per_mol": 120.4, "centre": "Si2", "centre's_charge": 1.9, "centre's_neighbours": [{"atoms": "Si2–C5", "group": "CH₄, which leaves", "length_ang": 3.254, "bond_order": 0, "charge": -0.69}, {"atoms": "Si2–O1", "group": "OH", "length_ang": 1.59, "bond_order": 0.88, "charge": -0.92, "hydrogen_bonds_accepted": 0, "angle_from_the_leaving_atom": 87}, {"atoms": "Si2–O3", "group": "OH", "length_ang": 1.612, "bond_order": 0.81, "charge": -0.89, "hydrogen_bonds_accepted": 0, "angle_from_the_leaving_atom": 87}, {"atoms": "Si2–O4", "group": "O", "length_ang": 1.528, "bond_order": 1.34, "charge": -1.09, "hydrogen_bonds_accepted": 0, "angle_from_the_leaving_atom": 94}, {"atoms": "Si2–O6", "group": "OH₂", "length_ang": 3.369, "bond_order": 0, "charge": -0.76, "hydrogen_bonds_accepted": 1, "angle_from_the_leaving_atom": 146}], "other_imaginary_modes_counted_as_real_per_cm": ["28i"]}, "the products' complex"], "barrier_at_25_C_kJ_per_mol": {"ωB97M-V": 223.3, "PBE0-D3(BJ)": 209.5, "r²SCAN-D4": 196.6, "LC-ωPBE-D3(BJ)": 222.8, "CCSD(T)": 235.1, "ωB97M-V in C-PCM": 232.2}}, "net_reaction": {"about": "That bond's reaction with the neutral reagent, between separate molecules in the continuum with no explicit water, each at 1 mol/L but for water, which is pure. Against eight measured equilibria, ωB97M-V's net reactions are 28 kJ/mol (109%) too favourable for the four in which HF replaces a borate's OH, and 6 (47%) off on average for the rest.", "smiles": "C[Si](O)(O)O + O >> C + O[Si](O)(O)O", "free_energy_at_25_C_kJ_per_mol": {"ωB97M-V": -99.2, "PBE0-D3(BJ)": -93.7, "r²SCAN-D4": -103.7, "LC-ωPBE-D3(BJ)": -94.5, "CCSD(T)": -100.1, "ωB97M-V in C-PCM": -107.6}, "energy_without_thermal_terms_by_ωB97M-V_kJ_per_mol": -90.0}, "other_saddles_or_held_points": {"about": "These are the structures' own B3LYP-D4 energies, with no thermal terms, above the reactants' complex. None is on the paths above.", "list": [{"between": ["the reactants' complex", "an adduct"], "is_a_saddle": true, "energy_kJ_per_mol": 124.9, "changing_bonds_ang": ["O–H 1.25", "Si–O 1.84", "O–H 1.49", "O–H 1.05", "O–H 1.17"]}, {"between": ["an adduct", "a side reaction's product"], "is_a_saddle": true, "energy_kJ_per_mol": 138.7, "changing_bonds_ang": ["Si–O 2.19", "Si–O 1.99"]}, {"between": ["the reactants' complex", "a side reaction's product"], "is_a_saddle": true, "energy_kJ_per_mol": 139.1, "changing_bonds_ang": ["Si–O 2.19", "Si–O 1.99"]}, {"between": ["an adduct", "a side reaction's product"], "is_a_saddle": true, "energy_kJ_per_mol": 148.3, "changing_bonds_ang": ["O–H 1.43", "O–H 1.66", "O–H 1.08"]}, {"between": ["the products' complex", "an adduct"], "is_a_saddle": true, "energy_kJ_per_mol": 229.6, "changing_bonds_ang": ["Si–C 2.10", "C–H 1.40", "O–H 1.25"]}, {"between": ["the products' complex", "an adduct"], "is_a_saddle": true, "energy_kJ_per_mol": 229.9, "changing_bonds_ang": ["Si–C 2.15", "C–H 1.45", "O–H 1.20"]}]}, "starts_in_the_search": 8906, "series": ["Si–CH₃, with OH or F on the centre, in which what changes is the number of F groups on the centre", "Si–CH₃, with OH or OSiH₃ on the centre, in which what changes is the number of OSiH₃ groups on the centre", "Si–CH₃, with OH or CH₃ on the centre, in which what changes is the number of CH₃ groups on the centre", "Si(OH)₃ bound to an organic group, in which what changes is the group that leaves", "Si(OH)₃ bound to a bridging C, in which what changes is the group that leaves", "Si(OH)₃–CH₃ with each etchant"], "structures_ang": {"the separate cluster": ["C -1.303 -0.130 0.599", "Si 0.368 -0.042 -0.171", "O 1.531 -0.867 0.659", "O 0.465 -0.794 -1.636", "O 0.737 1.563 -0.290", "H -1.301 0.343 1.595", "H -1.620 -1.178 0.714", "H -2.048 0.391 -0.025", "H 1.711 -0.606 1.575", "H -0.128 -0.497 -2.342", "H 1.587 1.818 -0.679"], "the reactants' complex": ["O 1.045 0.356 1.153", "Si -0.359 -0.469 0.916", "O -1.613 0.608 0.744", "O -0.351 -1.327 -0.485", "C -0.601 -1.623 2.333", "O 1.752 1.801 -1.048", "O 0.126 0.247 -2.706", "H 1.346 0.940 0.410", "H -1.686 1.322 1.395", "H -0.210 -0.828 -1.323", "H -1.543 -2.183 2.223", "H -0.642 -1.066 3.282", "H 0.227 -2.347 2.398", "H 1.195 1.345 -1.720", "H 1.434 2.717 -1.038", "H -0.670 0.675 -3.059", "H 0.549 -0.170 -3.474"], "saddle 1": ["O 0.258 -0.492 1.789", "Si 0.323 0.593 0.530", "O 0.264 2.242 0.717", "O 2.010 0.492 0.355", "C -1.902 0.539 0.577", "O -0.066 -0.001 -1.080", "O 0.930 -2.231 -2.004", "H 1.133 -0.803 2.071", "H -0.617 2.637 0.786", "H 2.399 1.099 -0.289", "H -1.903 0.779 1.651", "H -2.438 1.351 0.057", "H -2.499 -0.388 0.490", "H -1.091 0.040 -0.550", "H 0.329 -0.870 -1.427", "H 1.052 -2.889 -1.300", "H 1.819 -2.096 -2.371"], "the products' complex": ["O 0.455 -1.593 -1.661", "Si -0.942 -1.020 -1.024", "O -2.044 -1.861 -1.897", "O -1.081 0.607 -1.193", "C 2.207 0.956 0.407", "O -0.852 0.612 2.400", "O -1.115 -1.323 0.560", "H 1.290 -1.245 -1.315", "H -2.981 -1.758 -1.673", "H -0.933 0.999 -2.067", "H 3.200 1.193 0.815", "H 1.516 1.787 0.612", "H 2.282 0.808 -0.680", "H -0.159 1.237 2.132", "H -1.652 1.154 2.483", "H 1.826 0.038 0.877", "H -1.016 -0.590 1.225"], "saddle 2": ["O -1.132 1.011 0.786", "Si -0.012 1.245 -0.280", "O 1.548 1.431 0.211", "O -0.161 2.537 -1.287", "C -0.004 -0.248 -1.637", "O -1.065 -1.052 2.340", "O 0.803 -1.530 0.577", "H -1.159 -0.188 1.814", "H 1.898 0.786 0.844", "H -1.048 2.752 -1.611", "H 0.775 0.116 -2.320", "H -0.037 -1.345 -1.794", "H -1.014 0.035 -1.976", "H 0.861 -2.458 0.295", "H -0.724 -0.795 3.210", "H 0.122 -1.491 1.324", "H 0.349 -0.807 -0.496"], "intermediate 1": ["O 1.949 0.148 0.346", "Si 1.530 0.616 -1.119", "O 0.131 1.382 -1.236", "O 2.431 0.408 -2.338", "C -0.224 -2.130 -1.161", "O 0.362 0.445 2.368", "O -1.551 1.668 0.796", "H 1.332 0.250 1.149", "H -0.497 1.499 -0.464", "H -1.779 2.588 1.006", "H -0.682 -1.568 -0.334", "H -0.232 -1.521 -2.078", "H 0.807 -2.407 -0.899", "H -0.430 0.853 1.949", "H -0.806 -3.045 -1.345", "H 0.059 -0.408 2.716", "H -2.400 1.220 0.646"], "held point 1": ["O 0.259 0.956 -0.880", "Si 0.558 0.711 0.662", "O 0.154 -0.791 1.083", "O 1.138 1.760 1.610", "C -2.534 1.545 1.240", "O 2.631 -1.448 -0.885", "O 0.408 -1.092 -2.439", "H 0.190 0.164 -1.516", "H 0.295 -1.084 1.999", "H -0.256 -1.787 -2.305", "H -3.568 1.839 1.474", "H -1.998 2.415 0.833", "H -2.046 1.200 2.164", "H 3.498 -1.535 -1.311", "H -2.551 0.733 0.498", "H 2.598 -2.175 -0.243", "H 1.225 -1.411 -1.983"]}, "run_times": ["search by a learned potential (OrbMol-v2) plus a model of solvation, 2 runs (11 to 17 atoms): 84 to 1,188 s each on 16 vCPUs (AMD EPYC).", "convergence of saddles, with the descents to their ends, by B3LYP-D4 in C-PCM water, in PySCF, 9 runs (17 atoms): 256 to 803 s each on 4 vCPUs (AMD EPYC, Intel Xeon).", "relaxation of the lowest candidates by B3LYP-D4 in C-PCM water, in PySCF, 8 runs (3 to 17 atoms): 16 to 562 s each on 4 vCPUs (AMD EPYC, Intel Xeon).", "vibrations by B3LYP-D4 in C-PCM water, in PySCF, 6 runs (17 atoms): 135 to 172 s each on 16 vCPUs (AMD EPYC, Intel Xeon).", "def2-TZVPD single points in PySCF, in four functionals in SMD water, and in ωB97M-V also in C-PCM and a vacuum, 12 runs (3 to 17 atoms): 18 to 347 s each on 4 vCPUs (AMD EPYC, Intel Xeon).", "vibrations by B3LYP-D4 in C-PCM water, in PySCF, 5 runs (3 to 11 atoms): 7 to 157 s each on 4 vCPUs (AMD EPYC).", "search by a learned potential (OrbMol-v2) plus a model of solvation, 4 runs (3 to 9 atoms): 10 to 208 s each on 4 vCPUs (AMD EPYC)."]}